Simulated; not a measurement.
{"property": "capture of carriers at a defect's level", "host": "Hf₀.₅Zr₀.₅O₂ in hafnia's polar orthorhombic form, with Hf and Zr in alternate (001) planes", "formula": "HfZrO4", "space_group": "Pc", "defect": "Ag on a site of Hf", "symbol": "Ag_Hf", "level": "(-1/-2)", "series": ["Capture at the levels of Ag_Hf in Hf₀.₅Zr₀.₅O₂ in hafnia's polar orthorhombic form, with Hf and Zr in alternate (001) planes", "Capture at the (-1/-2) level of Ag_Hf in Hf₀.₅Zr₀.₅O₂ in hafnia's polar orthorhombic form, with Hf and Zr in alternate (001) planes, alone and with a neighbouring defect", "Capture at the (-1/-2) level of defects on a site of Hf in Hf₀.₅Zr₀.₅O₂ in hafnia's polar orthorhombic form, with Hf and Zr in alternate (001) planes", "Capture at the (-1/-2) level of Ag on a cation's site, in several hosts"], "method": "Every value is calculated by DFT, and not measured, in our plane-wave PAW DFT code. Each is under its method's name: the screened hybrid HSE06; DD-r²SCAN, which is r²SCAN with a share of 1/ε∞ = 0.205 of unscreened exact exchange; the middle-range hybrid HISS; or plain r²SCAN, whose gap is too narrow. The cell has 144 sites, on r²SCAN's lattice, with one mean-value k-point and smooth cutoffs centred on 510 eV (HSE06 and HISS) and 540 eV (DD-r²SCAN and r²SCAN). Each charge's start came from a search of many sites, shapes and spins in r²SCAN and HSE06. HSE06 relaxed those starts. To find two states that a downhill path joins, one charge's structure is then given the other charge and relaxed. Each method relaxed both states at those spins, and followed each along the line through the minima, with closed shells kept unpolarised. Lower electronic states were searched for at both minima's structures, and not at the other points. The points take a looser SCF tolerance than the default, which moved a test's energy by under 0.2 meV. Where the carrier leaves its orbital on the defect, the difference of the two curves is extended as a straight line. Levels have Kumagai and Oba's correction (Phys. Rev. B 89, 195205), and count from that method's own band edges. The ions beyond the cell are added, as a second vibration that a point charge displaces, to the relaxation energies, Huang–Rhys factors, light, barriers and cross-sections. Cross-sections follow Alkauskas, Yan and Van de Walle (Phys. Rev. B 90, 075202), on each method's anharmonic curves. All take HSE06's electron–phonon coupling with the bands within 26 meV of the edge, uncorrected for the cell's charge, and a point charge's Sommerfeld factor at HSE06's harmonic mean mass. That analysis is by our own code. There is no spin–orbit coupling, dispersion term, vibrational entropy or narrowing of the gap by vibrations.", "lab_check": {"result": "This kind missed most of the marks that were set before it was compared with measurements. Only its levels passed. The figures are HSE06's, mostly for Si, Ge and GaN, and no gate oxide or silicon nitride was checked.", "levels": "Passed in HSE06 and DD-r²SCAN, and missed in the other two. 55 of 57 were found, and missed by 0.13 eV on average (10% of the gap), and by up to 0.67. DD-r²SCAN's missed by 0.13, HISS's by 0.18 and r²SCAN's by 0.28. Differences within a host missed by 0.14 eV, which is 90% of their mean size, though those over 0.2 eV had the right sign in 93% of pairs. The only three in oxides (Ga₂O₃ and ZnO) were all about 0.4 eV too shallow (34 to 71% of their depth). HSE06's gaps of GaN and AlN are 8% too narrow, and the other hybrids' 5 to 16% too wide. Oxides' gaps may be further off.", "relaxation_energies": "Missed. 20 were too large by 0.17 eV on average (53% of the measured mean), as an offset and not a factor, and the other hybrids' were larger still. In GaN about 0.07 eV of that comes from how the measured ones are defined. Changes within a host were good to 28%, and those over 0.1 eV had the right sign in 96% of pairs. Ten phonon energies were 37% too low, largely as they leave out the ions beyond the cell.", "light": "Missed. All 16 energies were too low, by 0.45 eV on average (17%; DD-r²SCAN's missed by 12% and HISS's by 11%) and by up to 1.3 in ZnO, though changes over 0.2 eV within a host all had the right sign. Ten widths in GaN were within 11% on average, but their order was unreliable.", "cross_sections": "Missed badly. 30 of 44 got a value. The 16 that release under three times their relaxation energy were off by a median factor of 10, and by up to 10⁵. The other 14 were off by a median factor of about 6,000, and by up to 10¹⁰ or more, nearly all too low, as were all 7 at attractive centres.", "barriers": "Missed. The cross-sections' own had a value for only 11, which missed by 0.02 eV on average, or as much as their size. Of the 16 classical barriers on the curves, 8 were under 0.1 eV, and the rest were 0.12 to 2.3 eV. So a high barrier or a small cross-section here doesn't show that the real capture is slow."}, "known_error": "A random sample, of 69 levels of 25 defects, was repeated in HSE06 in a cell about twice as large, at one k-point. In gaps over 2 eV the levels moved by 0.3% of the gap on average, the relaxation energies by 1.5% of their mean and the barriers by 5% of theirs. In narrower gaps those were 1.3%, 7% and 27%, the last mostly in a few cases. Cross-sections typically moved under twofold, but at worst by over 10⁵ (in Ge). By the later, fuller set of those repeats, about one in nine distances between the minima, and one in seven Huang–Rhys factors, moved by 10% or more. Searching 26 crossings in all coordinates changed their barriers by about 20% of their mean, and lowered 5 by over 0.1 eV. In a small cell, VASP's HSE06 repeated 172 sums of the two relaxation energies to 0.3% of their mean in the wider gaps, and to 0.5% in the narrower. In one more it ended in another electronic state, and was 55% higher. A barrier that rests on an extended curve is rough. Searching 47 defects again, with three times the random moves, found a state that was over 0.1 eV lower at 5 of their 154 stable charges (3%), all in oxides.", "definitions": "Q is the mass-weighted distance along the straight line from the higher charge's minimum (x = 0) to the lower's (x = 1). A charge's relaxation energy is its energy at the other's structure above its own minimum. Its phonon energy is from the cell's curvature along Q about that minimum, and its Huang–Rhys factor counts the phonons in its relaxation. A barrier on the curves is the least classical energy at which the two states meet, with the carrier at its band's edge. Tunnelling or a crossing off the line can make a real activation energy far lower, and a repulsive centre's field adds to it. Marcus's is (released − λ)²/4λ, for the mean relaxation energy λ, where the two are within twofold. A capture is inverted if it releases more than the final charge's relaxation energy. Light's energies are vertical ones, between the level and that band's edge. They're given where they lie in the gap and both charges keep the carrier on the defect, and don't show that it glows. A width is at half height, for a Gaussian. It takes one vibration along the line for all those in the cell, and so is narrower than they would give wherever soft and stiff ones both take part. A cross-section is for direct capture by many phonons alone, into one final structure, and is the coefficient over √(3kT/m), with the density-of-states mass. It leaves out capture through excited or hydrogen-like states, other vibrations, Auger capture and light, so a real one can be far larger. The carrier is taken to be in its band, though many oxides trap holes by themselves. A host's atom between the sites, with an empty site beside it, has sometimes just swung aside by about 1 Å, with its bonds whole. A small v is a vacancy.", "notes_with_values_in_HSE06_unless_they_name_another_method": ["In this host HSE06 traps a hole with no defect, about 0.35 eV from its band's edge. So a defect binds one only by as much as its level is deeper than that."], "band_gap_eV": {"HSE06": 5.62, "DD-r²SCAN": 6.33, "HISS": 6.49, "r²SCAN": 4.47}, "level_above_valence_band_eV": {"HSE06": 1.77, "DD-r²SCAN": 2.02, "HISS": 2.1, "r²SCAN": 1.31}, "distance_between_the_minima_u½Å": {"HSE06": 1.97, "DD-r²SCAN": 1.98, "HISS": 2.06, "r²SCAN": 1.79}, "longest_move_of_an_atom_Å": {"HSE06": 0.15, "DD-r²SCAN": 0.15, "HISS": 0.16, "r²SCAN": 0.14}, "part_of_each_relaxation_energy_from_ions_beyond_the_cell_eV": 0.29, "states": [{"charge": -1, "net_spin_μB": 0, "structure_in_HSE06": "One Ag lies on a 7-fold site of Hf, with 6 O at 2.00 to 2.59 Å. Of the host's other atoms, these have drawn together: O–Hf from 3.44 to 2.87 Å.", "relaxation_energy_eV": {"HSE06": 1.0, "DD-r²SCAN": 1.02, "HISS": 1.16, "r²SCAN": 0.81}, "phonon_energy_meV": {"HSE06": 42, "DD-r²SCAN": 42, "HISS": 45, "r²SCAN": 40}, "Huang_Rhys_factor": {"HSE06": 20.0, "DD-r²SCAN": 21.0, "HISS": 23.0, "r²SCAN": 17.0}}, {"charge": -2, "net_spin_μB": 1, "structure_in_HSE06": "One Ag lies on a 7-fold site of Hf, with 7 O at 2.10 to 2.66 Å.", "relaxation_energy_eV": {"HSE06": 1.14, "DD-r²SCAN": 1.17, "HISS": 1.31, "r²SCAN": 0.96}, "phonon_energy_meV": {"HSE06": 41, "DD-r²SCAN": 42, "HISS": 43, "r²SCAN": 40}, "Huang_Rhys_factor": {"HSE06": 24.0, "DD-r²SCAN": 25.0, "HISS": 27.0, "r²SCAN": 20.0}}], "electron_capture": {"reaction": "Ag_Hf(-1) + e⁻ → Ag_Hf(-2)", "centre": "repulsive", "energy_released_eV": {"HSE06": 3.84, "DD-r²SCAN": 4.31, "HISS": 4.39, "r²SCAN": 3.16}, "barrier_rests_on_an_extended_curve_in": "r²SCAN", "Marcus's_barrier_eV": {"HSE06": 1.79, "DD-r²SCAN": 2.36, "HISS": 2.01, "r²SCAN": 1.46}, "emitted_light_eV": {"HSE06": 2.7, "DD-r²SCAN": 3.14, "HISS": 3.08, "r²SCAN": 2.2}, "its_width_at_0_K_eV": {"HSE06": 0.6, "DD-r²SCAN": 0.61, "HISS": 0.64, "r²SCAN": 0.55}, "absorbed_light_that_frees_the_carrier_eV": {"HSE06": 4.85, "DD-r²SCAN": 5.33, "HISS": 5.56, "r²SCAN": 3.97}, "doubts_on_the_cross_section": "In HSE06 the capture releases over three times its relaxation energy, where one vibration gives far too little, and other routes usually take over.", "direct_multiphonon_cross_section_at_300_K_cm²": {"HSE06": "under 1e-24", "DD-r²SCAN": "under 1e-24", "HISS": "under 1e-24", "r²SCAN": "under 1e-24"}, "in_HSE06": {"coupling_eV_per_u½Å": 0.011, "coupling_taken_at": "Ag_Hf(-2)", "Sommerfeld_factor_at_300_K": 0.015}}, "hole_capture": {"reaction": "Ag_Hf(-2) + h⁺ → Ag_Hf(-1)", "centre": "attractive", "energy_released_eV": {"HSE06": 1.77, "DD-r²SCAN": 2.02, "HISS": 2.1, "r²SCAN": 1.31}, "Marcus's_barrier_eV": {"HSE06": 0.11, "DD-r²SCAN": 0.2, "HISS": 0.15, "r²SCAN": 0.05}, "emitted_light_eV": {"HSE06": 0.77, "DD-r²SCAN": 1.0, "HISS": 0.94, "r²SCAN": 0.49}, "its_width_at_0_K_eV": {"HSE06": 0.51, "DD-r²SCAN": 0.51, "HISS": 0.55}, "absorbed_light_that_frees_the_carrier_eV": {"HSE06": 2.92, "DD-r²SCAN": 3.19, "HISS": 3.42, "r²SCAN": 2.26}, "doubts_on_the_cross_section": "The coupling along the line is very weak, as it is where symmetry forbids it, so other vibrations, or a band just past the edge, may carry the capture. With the coupling at Ag_Hf(-2) instead, HSE06 gives 4.5e-20 cm². An attractive centre often captures much faster through its hydrogen-like states.", "direct_multiphonon_cross_section_at_300_K_cm²": {"HSE06": 4e-17, "DD-r²SCAN": 3.3e-18, "HISS": 1.4e-17, "r²SCAN": 2.8e-16}, "its_range_among_the_hybrids_in_decades": 1.1, "in_HSE06": {"coupling_eV_per_u½Å": 0.0031, "coupling_taken_at": "Ag_Hf(-1)", "Sommerfeld_factor_at_300_K": 18.0, "coefficient_at_300_K_cm³_per_s": 3e-10, "cross_section_cm²": {"150 K": 4.2e-17, "450 K": 5.4e-17}, "its_activation_energy_near_300_K_eV": 0.01}}, "agreement_between_methods": {"the_level_lies": {"in the gap's lower half": "HSE06, DD-r²SCAN, HISS and r²SCAN"}, "the_lower_barrier_on_the_curves_is": {"the hole's": "HSE06, DD-r²SCAN, HISS and r²SCAN"}, "the_electron's_capture_is": {"inverted": "HSE06, DD-r²SCAN, HISS and r²SCAN"}, "the_hole's_capture_is": {"inverted": "HSE06, DD-r²SCAN, HISS and r²SCAN"}, "range_of_λ_among_the_hybrids_as_percent_of_its_mean": 15}, "atoms_in_HSE06": {"orbital_that_takes_the_carrier": "By Löwdin's projections at x = 0.5 and one k-point, which can make like atoms differ, it has 36% on Ag1 (mostly d), 15% on O1 (mostly p), 13% on O2 (mostly p), 11% on O3 (mostly p) and 11% on O4 (mostly p), and 1% on the half of the atoms that is furthest from the defect.", "bonds_and_near_distances_that_change_most_Å_from_-1_to_-2": ["O3–Ag1 2.076 → 2.264", "O2–Ag1 2.022 → 2.164", "O4–Ag1 2.088 → 2.217", "Zr2–O1 2.168 → 2.059", "Zr1–O2 2.198 → 2.095", "O1–Ag1 1.998 → 2.096"], "columns": "atom | place at x = 0, in Å from the defect's middle | move to x = 1, in Å | moments at x = 0 and 1, in μB | Bader charges likewise", "nearest_atoms": ["Ag1 | 0.00 0.00 0.00 | -0.03 0.00 -0.05 | 0.00 0.53 | 1.29 1.09", "O1 | -0.97 -1.52 -0.85 | -0.06 -0.09 -0.08 | 0.00 0.12 | -1.17 -1.26", "O2 | 1.62 -0.84 -0.86 | 0.08 -0.07 -0.11 | 0.00 0.12 | -1.19 -1.28", "O3 | 1.13 1.40 1.04 | 0.05 0.11 0.08 | 0.00 0.09 | -1.23 -1.31", "O4 | -1.48 1.06 1.02 | -0.07 0.08 0.07 | 0.00 0.08 | -1.23 -1.30", "O5 | 0.45 -0.85 2.23 | 0.00 0.01 -0.06 | 0.00 0.00 | -1.31 -1.31", "O6 | 1.16 1.70 -1.57 | -0.01 -0.01 0.02 | 0.00 0.00 | -1.35 -1.36", "O7 | -1.81 1.29 -1.56 | 0.00 0.00 0.02 | 0.00 0.00 | -1.33 -1.34", "Zr1 | 2.20 0.20 -2.71 | 0.00 -0.03 0.01 | 0.00 0.00 | 2.75 2.74", "Zr2 | -0.40 -2.51 -2.70 | -0.02 0.00 0.01 | 0.00 0.01 | 2.74 2.73"]}, "curves_in_HSE06": {"columns": "x | Q in u½Å | the cell's energy in eV above its own minimum, of Ag_Hf(-1) | of Ag_Hf(-2). Brackets mark a point that the curve leaves out, as one charge's electrons are changing their state there or before it, and a dash one that wasn't obtained.", "points": ["-1.56 | -3.08 | 2.634 | (6.448)", "-1.19 | -2.35 | 1.428 | 4.617", "-0.82 | -1.61 | 0.625 | 3.054", "-0.42 | -0.83 | 0.158 | 1.809", "0.00 | 0.00 | 0.000 | 0.858", "0.25 | 0.49 | 0.050 | 0.472", "0.50 | 0.98 | 0.192 | 0.206", "0.75 | 1.48 | 0.417 | 0.050", "1.00 | 1.97 | 0.715 | 0.000", "1.41 | 2.78 | 1.345 | 0.133", "1.89 | 3.71 | 2.202 | 0.589", "2.38 | 4.69 | (3.186) | 1.387", "2.92 | 5.74 | – | 2.547"]}, "host_crystal": {"primitive_cell_Å": ["0.0000 5.0511 0.0000", "-0.0077 0.0000 5.0781", "5.2654 0.0000 -0.0080"], "supercell_matrix": [[-2, 1, -1], [1, -2, -1], [-1, -2, 1]], "nearest_image_Å": 12.5, "means_over_directions_in_r²SCAN": {"optical_permittivity": 4.88, "static_permittivity": 23.6, "mean_longitudinal_optical_phonon_meV": 83}, "masses_of_one_band_and_valley_in_HSE06": {"electron": {"density_of_states": 1.8, "harmonic_mean": 1.8}, "hole": {"density_of_states": 2.5, "harmonic_mean": 1.7}}}, "run_times": ["HSE06 relaxation and search for lower electronic states in our DFT code, 3 runs (144 atoms): 27 to 31 s each on one H100.", "HSE06 in our DFT code: both charges' relaxations, the points of both curves, and the searches for lower electronic states (144 atoms): 275 s on one H100.", "HSE06 relaxation of the perfect supercell, and band edges in the primitive cell, in our DFT code (144 atoms): 24 s on one H200.", "HSE06 electron–phonon couplings with the band edges in our DFT code (144 atoms): 154 s on one H100.", "DD-r²SCAN in our DFT code: both charges' relaxations, the points of both curves, and the searches for lower electronic states (144 atoms): 314 s on one H100.", "DD-r²SCAN relaxation of the perfect supercell, and band edges in the primitive cell, in our DFT code (144 atoms): 24 s on one H200.", "HISS in our DFT code: both charges' relaxations, the points of both curves, and the searches for lower electronic states (144 atoms): 367 s on one H100.", "HISS relaxation of the perfect supercell, and band edges in the primitive cell, in our DFT code (144 atoms): 34 s on one H200.", "r²SCAN in our DFT code: both charges' relaxations, the points of both curves, and the searches for lower electronic states (144 atoms): 1,314 s on 32 vCPUs (AMD EPYC 9755).", "r²SCAN relaxation of the perfect supercell, and band edges in the primitive cell, in our DFT code (144 atoms): 17 s on 32 vCPUs (AMD EPYC)."]}